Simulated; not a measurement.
{"formula": "TaW14Mo", "space_group": "Cmmm", "property": "orbital make-up of the electronic states", "method": {"name": "r²SCAN, with Löwdin's projections of the states", "program": "our DFT code", "known_error": "In our tests on 61 crystals, our DFT code and VASP agreed within 0.05 eV on a centre and 1 point on a share nine times in ten, but another choice of orbitals often changes a share by 10 to 60% of itself, and typically moves a centre by 0.1 eV, or by 0.3 for an early metal's d and 0.7 for a metal's p."}, "notes": ["Our DFT code projects the states on free atoms' orbitals, made orthogonal by Löwdin's method, and our own script averages over energy, so counts and shares are approximate.", "A shell's centre is the mean energy of the middle 80% of its filled states, over all its element's atoms, and its marks are the means around their 10% and 90% points. Its count includes its share of the bonds, so a formally empty shell has one too.", "Energies are from the Fermi level, and states are counted down to −17 eV. A shell may have gaps between its marks, so its centre is a mean and needn't be a level. Weight in a distant band can pull a mark far out, and the centre too.", "Densities of states are of both spins, and are converged to about 5%, except beside narrow peaks and in dips. Those at the Fermi level are averaged over about 0.1 eV, so beside a steep edge they take in its tail.", "The rest of the states lies in shells that aren't named, such as most elements' outer s, or in no orbital, as between the atoms. Most metals' empty p shells aren't projected on, so their neighbours' counts and shares take in part of that weight.", "These states are calculated without spin–orbit coupling, which would split Ta 5d and W 5d."], "values": {"filled_shells": {"Ta 5d": {"electrons_per_atom": 4.0, "centre_eV": -2.83, "lower_mark_eV": -5.2, "upper_mark_eV": -1.1}, "W 5d": {"electrons_per_atom": 4.9, "centre_eV": -3.12, "lower_mark_eV": -5.4, "upper_mark_eV": -1.3}, "Mo 4d": {"electrons_per_atom": 5.2, "centre_eV": -3.02, "lower_mark_eV": -5.2, "upper_mark_eV": -1.3}}, "states_at_the_fermi_level_per_eV_per_atom": 0.35, "mean_states_per_eV_per_atom_in_ranges_from_the_fermi_level": {"−1.5 to 0 eV": 0.52, "−0.3 to 0 eV": 0.39, "0 to 0.3 eV": 0.43, "0 to 1.5 eV": 0.62}, "shares_at_the_fermi_level_percent": {"W 5d": 74, "Mo 4d": 6, "Ta 5d": 4, "the rest": 16}, "states_at_the_fermi_level_per_eV_per_atom_of_its_element": {"Ta 5d": 0.25, "W 5d": 0.29, "Mo 4d": 0.33}}, "structure": {"cell": {"a": 6.347, "b": 8.978, "c": 8.981}, "sites": [["Ta", "2a", 0, 0, 0], ["W", "2c", 0.5, 0, 0.5], ["W", "2d", 0, 0, 0.5], ["W", "4e", 0.25, 0.25, 0], ["W", "4f", 0.25, 0.25, 0.5], ["W", "8n", 0, 0.2495, 0.2505], ["W", "8o", 0.2513, 0, 0.2519], ["Mo", "2b", 0.5, 0, 0]], "relaxed_in": "r²SCAN", "starting_structure": "a calculated one from the Alexandria database"}, "ground_state": {"method": "r²SCAN", "program": "our DFT code", "energy_above_hull_meV_per_atom": 4, "magnetic_order": "none"}, "notes_on_the_results": {"notes": ["Within 1.5 eV of the Fermi level the density of states, per eV and atom and averaged over about 0.1 eV, is highest (1.06) at the lower end of that range. Within 1.5 eV of the Fermi level it is lowest (0.29) at −0.50 eV."]}, "run_times": {"this_property": ["Our DFT code, r²SCAN single point with density of states (16 atoms, 196 k-points, 1,352-point k-mesh for the density of states): 47 s on 16 vCPUs (AMD EPYC)."]}}